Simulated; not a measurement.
{"formula": "La3Al2Sn4", "space_group": "C2/m", "property": "orbital make-up of the electronic states", "method": {"name": "r²SCAN, with Löwdin's projections of the states", "program": "our DFT code", "known_error": "In our tests on 61 crystals, our DFT code and VASP agreed within 0.05 eV on a centre and 1 point on a share nine times in ten, but another choice of orbitals often changes a share by 10 to 60% of itself, and typically moves a centre by 0.1 eV, or by 0.3 for an early metal's d and 0.7 for a metal's p."}, "notes": ["Our DFT code projects the states on free atoms' orbitals, made orthogonal by Löwdin's method, and our own script averages over energy, so counts and shares are approximate.", "A shell's centre is the mean energy of the middle 80% of its filled states, over all its element's atoms, and its marks are the means around their 10% and 90% points. Its count includes its share of the bonds, so a formally empty shell has one too.", "Energies are from the Fermi level, and states are counted down to −12 eV, or −17 for La 5d, Al 3p, Sn 5s and Sn 5p. A shell may have gaps between its marks, so its centre is a mean and needn't be a level. Weight in a distant band can pull a mark far out, and the centre too.", "Densities of states are of both spins, and are converged to about 5%, except beside narrow peaks and in dips. Those at the Fermi level are averaged over about 0.1 eV, so beside a steep edge they take in its tail.", "The rest of the states lies in shells that aren't named, such as most elements' outer s, or in no orbital, as between the atoms. Most metals' empty p shells aren't projected on, so their neighbours' counts and shares take in part of that weight.", "The d shell of La is wide enough to take in part of the neighbours' states, so its weight in the filled states and at the Fermi level can be too high.", "The f shell of La is empty in the free atom, so its count is mixed in from other states, and its weight in the filled states and at the Fermi level depends much on the projection.", "These states are calculated without spin–orbit coupling, which would split Sn 5p."], "structure": {"cell": {"a": 12.235, "b": 4.598, "c": 9.241, "beta": 100.7}, "sites": [["La", "2a", 0, 0, 0], ["La", "4i", 0.331, 0, 0.334], ["Al", "4i", 0.3571, 0, 0.6874], ["Sn", "4i", 0.0375, 0, 0.3597], ["Sn", "4i", 0.3076, 0, 0.9597]], "relaxed_in": "r²SCAN", "starting_structure": "a calculated one from the Alexandria database"}, "values": {"filled_shells": {"La 5d": {"electrons_per_atom": 2.2, "centre_eV": -2.3, "lower_mark_eV": -6.8, "upper_mark_eV": -0.6}, "La 4f": {"electrons_per_atom": 0.2, "centre_eV": -1.47, "lower_mark_eV": -4.6, "upper_mark_eV": -0.1}, "Al 3p": {"electrons_per_atom": 2.1, "centre_eV": -3.24, "lower_mark_eV": -8.2, "upper_mark_eV": -1.0}, "Sn 5s": {"electrons_per_atom": 1.3, "centre_eV": -8.21, "lower_mark_eV": -9.8, "upper_mark_eV": -4.2}, "Sn 5p": {"electrons_per_atom": 2.7, "centre_eV": -3.15, "lower_mark_eV": -6.4, "upper_mark_eV": -1.5}}, "states_at_the_fermi_level_per_eV_per_atom": 0.52, "mean_states_per_eV_per_atom_in_ranges_from_the_fermi_level": {"−1.5 to 0 eV": 0.38, "−0.3 to 0 eV": 0.35, "0 to 0.3 eV": 0.6, "0 to 1.5 eV": 1.11}, "shares_at_the_fermi_level_percent": {"La 5d": 33, "Sn 5p": 25, "La 4f": 13, "Al 3p": 10, "Sn 5s": 9, "the rest": 10}, "states_at_the_fermi_level_per_eV_per_atom_of_its_element": {"La 5d": 0.52, "La 4f": 0.2, "Al 3p": 0.24, "Sn 5s": 0.11, "Sn 5p": 0.29}}, "ground_state": {"method": "r²SCAN", "program": "our DFT code", "energy_above_hull_meV_per_atom": 66, "magnetic_order": "none"}, "notes_on_the_results": {"notes": ["Within 1.5 eV of the Fermi level the density of states, per eV and atom and averaged over about 0.1 eV, is highest (3.64) at the upper end of that range. Within 1.5 eV of the Fermi level it is lowest (0.15) at −0.35 eV."]}, "run_times": {"this_property": ["Our DFT code, r²SCAN single point with density of states (9 atoms, 256 k-points, 1,800-point k-mesh for the density of states): 69 s on 16 vCPUs (Intel Xeon)."]}}